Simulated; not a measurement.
{"formula": "Ag2CoScF7", "space_group": "Imma", "property": "relaxed structure and formation energy", "method": {"name": "r²SCAN+U (U = 2.3 eV on Co)", "program": "dft", "known_error": "On oxides and halides with a U in our tests, it missed measured formation enthalpies by 0.03 eV per atom and volumes by 1% on average. Its competing phases and elements may have used any of our builds. Put on one zero, their energies agreed within 0.13 meV per atom in nine of ten, but about one magnetic run in fifty ended in another state."}, "notes": ["A learned potential took the relaxation's first steps, and DFT finished it. No distortion of lower symmetry was looked for, except any that an order of spins or orbitals brings, so the crystal may be unstable against one.", "The hull is built from a list of measured and predicted phases of these elements, in the same method. Most of those were relaxed by a learned potential and then loosely by DFT, which in a few left the potential's cell as it was.", "The energies of the metals with a U, and of O₂, F₂ and Cl₂, each have a shift that is fitted to measured formation enthalpies.", "In our tests on fluorides of Cr and Co, the method favoured the metal's higher valence by about 0.2 eV per metal atom, which bears on the energy above the hull.", "A label such as Ag1 counts that element's sites, in the structure's order.", "The formation energy is relative to fcc Ag, Co's fitted energy, hcp Sc (ferromagnetic in r²SCAN, unlike the real metal; the moments lower that metal by about 40 meV per Sc atom) and F₂'s fitted energy.", "Our list of phases has no other structure of this formula, so none was compared.", "In our tests on five chlorides and bromides, the gap in r²SCAN with a U was up to 1.5 eV too narrow. We have tested no fluoride, whose gap may be several eV too narrow.", "r²SCAN+U can choose the wrong magnetic order, or give one to a crystal that really has none."], "caution": "Some of these results are doubtful; see the notes after them.", "values": {"formation_energy_eV_per_atom": -2.614, "energy_above_hull_meV_per_atom": 19, "band_gap_eV": 2.1, "gap_is_direct": true, "least_direct_gap_eV": 2.1, "density_g_per_cm3": 4.88, "volume_Å3_per_atom": 14.0, "magnetic_order": "antiferromagnetic", "kind_of_order_is_decided_in_this_method": true, "net_moment_μB_per_formula_unit": 0.0, "dimensions_of_bonding": 3, "is_polar": false, "nearest_neighbours_Å": {"Co–F": 1.99, "Sc–F": 2.0, "Ag–F": 2.34}, "neighbours": {"Ag1": "6 F (2 at 2.34 and 4 at 2.63 Å, the nearest two 180° apart) [2 more F at 2.93 Å]", "Ag2": "8 F (4 at 2.50 and 4 at 2.85 Å)", "Co": "6 F (2 at 1.99 and 4 at 2.04 Å) [CoF₆ octahedron, angles 86 to 94°]", "Sc": "6 F (4 at 2.00 and 2 at 2.04 Å) [ScF₆ octahedron, angles 85 to 95°]", "F1": "2 Co at 1.99 Å (140° apart)", "F2": "1 Sc at 2.04 Å and 3 Ag (1 at 2.34 and 2 at 2.50 Å)", "F3": "1 Sc at 2.00 Å, 1 Co at 2.04 Å (Sc–F–Co 138°) and 2 Ag at 2.63 and 2.85 Å"}, "shortest_distances_of_other_pairs_Å": {"Ag–Ag": 3.74, "Ag–Sc": 3.74, "Co–Co": 3.74, "Ag–Co": 3.78, "Co–Sc": 3.78}, "lowest_mixture_of_other_formulas": [{"formula": "Ag2ScF5", "space_group": "Pnma", "share_of_atoms": 0.727, "formation_energy_eV_per_atom": -2.734, "structure_is_by_analogy": true}, {"formula": "CoF2", "space_group": "P4_2/mnm", "share_of_atoms": 0.273, "formation_energy_eV_per_atom": -2.363, "structure_is_from": "the Materials Project"}], "energy_above_that_mixture_meV_per_atom": 19}, "structure": {"cell": {"a": 7.486, "b": 10.544, "c": 7.804}, "sites": [["Ag", "4a", 0, 0, 0], ["Ag", "4c", 0.25, 0.25, 0.25], ["Co", "4d", 0.25, 0.25, 0.75], ["Sc", "4b", 0, 0, 0.5], ["F", "4e", 0, 0.25, 0.8369], ["F", "8h", 0, 0.0941, 0.271], ["F", "16j", 0.1982, 0.1186, 0.5646]], "relaxed_in": "r²SCAN+U (U = 2.3 eV on Co)", "before_relaxation": {"source": "a calculated one from the Materials Cloud three-dimensional crystals database, as copied in the data set Massive Atomic Diversity", "space_group": "Imma", "cell": {"a": 7.376, "b": 10.551, "c": 7.794}, "sites": [["Ag", "4a", 0, 0, 0], ["Ag", "4c", 0.25, 0.25, 0.25], ["Co", "4d", 0.25, 0.25, 0.75], ["Sc", "4b", 0, 0, 0.5], ["F", "4e", 0, 0.25, 0.82], ["F", "8h", 0, 0.0942, 0.2705], ["F", "16j", 0.2017, 0.1182, 0.5649]]}}, "notes_on_the_results": {"notes": ["Through its 6 F, Ag1 shares edges with 4 Ag and 2 Sc, and corners with 4 Co and 2 Sc. Through its 8 F, Ag2 shares edges with 6 Ag, 2 Co and 4 Sc. Through its 6 F, Co shares edges with 2 Ag, and corners with 4 Ag, 2 Co (Co–F–Co 140°) and 4 Sc. Through its 6 F, Sc shares edges with 6 Ag, and corners with 2 Ag and 4 Co.", "Occupations of the d shells' natural orbitals, out of 1 for each spin, with U = 2.3 eV on Co: Co, majority 1.00 × 4, 0.99 and minority 1.00 × 2, 0.09, 0.08, 0.03.", "The electrons with a U may settle in several states, and this is the lowest that a search found in this cell.", "The band gap is direct, at Γ."]}, "run_times": {"relaxation_and_ground_state": ["The learned potential PET-OMat, first guess at the structure, which DFT may not use (22 atoms): 9 s on 4 vCPUs (Intel Xeon).", "r²SCAN+U single point, 11 runs (22 atoms): from 11 s (3×3×3 k-mesh, light settings) to 24 s (4×4×4 k-mesh, spin-polarised, light settings) on 4 vCPUs (AMD EPYC), summing to 3.3 min.", "r²SCAN+U single point, 5 runs (44 atoms, spin-polarised, light settings): from 17 s (24 k-points) to 31 s (32 k-points) on 16 vCPUs, summing to 1.8 min.", "r²SCAN+U search for the lowest filling of the orbitals, 2 runs (22 atoms, 2×2×2 k-mesh, spin-polarised, light settings): 19 s to 4.3 min each on 4 vCPUs (AMD EPYC).", "r²SCAN+U relaxation, 3 runs (22 atoms, spin-polarised): from 15 s (3×3×3 k-mesh, 6 steps) to 32 s (5×5×5 k-mesh, 4 steps) on 16 vCPUs (AMD EPYC), summing to 65 s.", "r²SCAN+U single point with band energies, 2 runs (22 atoms, 5×5×5 k-mesh, spin-polarised): 18 s (bands at 13 k-points) and 30 s (bands at 76 k-points) on 16 vCPUs.", "Together these used 91 vCPU-minutes."]}}